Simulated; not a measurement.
{"formula": "Rb2Ce2ZrSe6", "space_group": "C2/m", "property": "magnetic ground state among collinear orders", "method": {"name": "r²SCAN+rVV10", "program": "dft", "known_error": "On compounds of Ce, Yb and the actinides in our tests, it told rightly whether a magnet has a net moment or is an antiferromagnet in 29 of 41, and gave moments to 30 of 43 that have no magnetic order. Its competing phases and elements may have used any of our builds. Put on one zero, their energies agreed within 0.13 meV per atom in nine of ten, but about one magnetic run in fifty ended in another state."}, "notes": ["The moments are spins alone, and a site's is that within a sphere whose radius is about 0.4 of its atom's shortest bond.", "r²SCAN leaves the 4f electron of trivalent Ce at the Fermi level, which can make an insulator a metal. A partly filled 4f shell has several states in r²SCAN, and a calculation can end in one that is up to 0.1 eV per atom above the lowest.", "Beside the open 4f shell of trivalent Ce, Eu or Yb, the gap in r²SCAN+rVV10 usually opens at the 4f levels, and was 4 to 8 times too narrow in our tests on five oxides.", "The moment on Ce is the spin alone, without the orbital moment, which opposes the spin and is usually larger."], "caution": "Some of these results are doubtful; see the notes after them.", "structure": {"cell": {"a": 7.323, "b": 12.522, "c": 8.382, "beta": 107.46}, "sites": [["Rb", "4g", 0, 0.1726, 0], ["Ce", "4h", 0, 0.3337, 0.5], ["Zr", "2c", 0, 0, 0.5], ["Se", "4i", 0.2384, 0, 0.3054], ["Se", "8j", 0.2223, 0.154, 0.6955]], "relaxed_in": "r²SCAN+rVV10", "starting_structure": "a calculated one from the Alexandria database"}, "values": {"magnetic_order": "antiferromagnetic", "kind_of_order_is_decided_in_this_method": false, "net_moment_μB_per_formula_unit": 0.0, "site_moments_μB": {"Ce": [1.01, -1.01]}, "list_of_orders": [{"order": "spins opposed in all of the Ce–Ce pairs at 4.17 Å, all at 4.22 Å and none at 8.35 Å", "energy_meV_per_magnetic_atom": -0.3}, {"order": "the ground state's order (spins opposed in all of the Ce–Ce pairs at 4.17 Å, all at 4.22 Å and all at 8.35 Å)", "energy_meV_per_magnetic_atom": -0.3}, {"order": "parallel spins", "energy_meV_per_magnetic_atom": 0}, {"order": "spins opposed in none of the Ce–Ce pairs at 4.17 Å, none at 4.22 Å and all at 8.35 Å", "energy_meV_per_magnetic_atom": 0.0}]}, "ground_state": {"method": "r²SCAN+rVV10", "program": "dft", "energy_above_hull_meV_per_atom": 24}, "notes_on_the_results": {"notes": ["By their coarse meshes of k-points, the list's energies can be several meV off.", "The lowest orders that were compared lie within 1 meV per magnetic atom of each other, so in this method the crystal would order only below about 10 K, if at all, unless other pairs of spins couple more strongly.", "The magnetic order is undecided, since the lowest states are too close to rank with confidence. One of them has a net moment of 2.0 μB per formula unit, and the values are for another. Spins are opposed in all of the Ce–Ce pairs at 4.17 Å and in all at 4.22 Å. The spins form alternating (010) layers, 2.1 to 4.2 Å apart.", "This is the lowest state found from 11 collinear starts. The list's distances and energies, per Ce, are from rougher runs with fewer k-points, on the structure relaxed from parallel spins. With the full k-points, and relaxed only where that promised a gain, this state lies 0.3 meV per Ce below parallel spins. Relaxing this order promised next to no gain, so its structure is the one to which the parallel start relaxed. The gap depends on the order: in r²SCAN+rVV10 and on the same k-points, another state, with a net moment of 2.0 μB per formula unit, has a gap that is 0.09 eV narrower. The list leaves out further states, from +0.2 up."]}}